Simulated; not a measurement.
{"formula": "SrAgGaGe2", "space_group": "I-4m2", "property": "Bader charges", "method": {"name": "r²SCAN, with Bader's analysis of the density", "program": "our DFT code", "known_error": "In our tests on over 100 crystals, our DFT code's and VASP's mean charges of an element differed by 0.01 e in the median, and by about 0.3 e at most, in perchlorates, where our DFT code's match a calculation with all the electrons."}, "notes": ["A Bader charge is not an oxidation state: in a salt it's usually smaller, and in an alloy it also counts how the atoms share the space.", "Our own script averages the atoms' charges, and gives any maximum of the density on a bond between two like atoms of a non-metal or metalloid to those atoms.", "Electrons between the atoms, as in an electride, count as an atom's unless the density has a maximum there."], "values": {"mean_charges_e": {"Sr": 1.41, "Ag": -0.32, "Ga": 0.06, "Ge": -0.58}, "mean_basin_volumes_Å3": {"Sr": 19.4, "Ag": 21.9, "Ga": 19.6, "Ge": 23.6}}, "structure": {"cell": {"a": 4.511, "c": 10.633}, "sites": [["Sr", "2a", 0, 0, 0], ["Ag", "2c", 0, 0.5, 0.25], ["Ga", "2d", 0, 0.5, 0.75], ["Ge", "4e", 0, 0, 0.3831]], "relaxed_in": "r²SCAN", "starting_structure": "a calculated one from the Alexandria database"}, "ground_state": {"method": "r²SCAN", "program": "our DFT code", "energy_above_hull_meV_per_atom": 46, "magnetic_order": "none"}, "run_times": {"this_property": ["Our DFT code, r²SCAN single point with Bader charges (5 atoms, 864 k-points): 15 s on 4 vCPUs (AMD EPYC)."]}}